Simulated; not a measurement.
{"formula": "ZrTi3Ge2", "space_group": "I4mm", "property": "plasma frequency and Fermi velocity", "method": {"name": "r²SCAN", "program": "The DFT code and BoltzTraP2 26.3.1", "known_error": "In our tests on 28 metals, its plasma frequencies missed the measured ones by 13% in the median and were mostly too high, most of all in the magnets Fe and FeSn, at 1.7 and 2.6 times the measured."}, "notes": ["BoltzTraP2 interpolated the bands from 110 irreducible k-points. The sums over the Fermi surface are at 300 K, without spin–orbit coupling. The plasma frequency is Drude's, unscreened. All electrons are taken to have one mean free path λ, which isn't calculated. Correlations that make electrons heavier are left out.", "These are the figures of the magnetic order that is given, and can change much with that order.", "The remaining notes are on the crystal's structure and ground state.", "r²SCAN can give a metal moments that are too large, or that the real one lacks, and can choose the wrong order."], "structure": {"cell": {"a": 3.784, "c": 14.553}, "sites": [["Zr", "2a", 0, 0, 0], ["Ti", "2a", 0, 0, 0.3554], ["Ti", "4b", 0, 0.5, 0.1812], ["Ge", "2a", 0, 0, 0.5453], ["Ge", "2a", 0, 0, 0.8134]], "relaxed_in": "r²SCAN", "starting_structure": "a calculated one, made by putting other elements into a structure from the Materials Project or the Crystallography Open Database and relaxing it with the learned potential PET-OMat"}, "values": {"plasma_frequency_eV": 2.87, "rms_fermi_velocity_1e5_m_per_s": 3.2, "resistivity_times_mean_free_path_1e-16_ohm_m2": 20.8, "lowest_plasma_frequency_eV": 1.75, "highest_plasma_frequency_eV": 3.29, "resistivity_times_mean_free_path_along_best_axis_1e-16_ohm_m2": 16.4, "resistivity_times_mean_free_path_along_worst_axis_1e-16_ohm_m2": 44.9}, "ground_state": {"method": "r²SCAN", "program": "dft", "energy_above_hull_meV_per_atom": 34, "magnetic_order": "antiferromagnetic"}, "notes_on_the_results": {"notes": ["The plasma frequency is 3.29 eV in the ab plane and 1.75 along c, with a root mean square of 2.87. On their own k-mesh, these sums have 0.53 states per eV and atom at the Fermi level.", "The resistivity times λ is 16.4 × 10⁻¹⁶ Ω m² in the ab plane and 44.9 along c, with a harmonic mean of 20.8."]}, "run_times": {"this_property": ["r²SCAN single point with band energies, 3 runs (12 atoms, 588 k-points, spin-polarised): from 32 s (bands at 56 k-points) to 68 s (bands at 320 k-points) on 16 vCPUs (AMD EPYC), summing to 2.2 min.", "BoltzTraP2, band interpolation and Boltzmann transport, 2 runs (12 atoms, 18 bands): 4 s (56 irreducible k-points) and 4 s (110 irreducible k-points) on 4 vCPUs (Intel Xeon).", "Together these used 37 vCPU-minutes."]}}